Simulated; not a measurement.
{"formula": "Cd3BeO4", "space_group": "Pmn2_1", "property": "Pockels effect", "method": {"name": "r²SCAN perturbation theory for χ⁽²⁾, the Raman tensors, the Born charges and the vibrations at Γ, in a clamped cell at 0 K and at low optical frequency", "program": "The DFT code, with our own scripts for combining those by Veithen, Gonze and Ghosez's formula", "known_error": "In our tests on three crystals whose gaps in r²SCAN are under 1.5 eV, CdSe's r was 0.9 times the measured one, GaAs's 1.4 times, and CuCl's had the wrong sign."}, "notes": ["r is in Voigt's notation, with x, y and z along a, b and c. Symmetry gives the entries that aren't listed, and all change sign in the inverted crystal.", "Each largest value is over all polarisations of the light and directions of the field. The field's sense, which isn't given, is the one that makes r positive, and its parts' signs follow that.", "A field E changes the refractive index n by −n³rE/2.", "The remaining notes are on the crystal's structure and ground state.", "The gap of an oxide of Zn, Cd, In or tetravalent Sn in r²SCAN is often half the real one."], "structure": {"cell": {"a": 6.666, "b": 5.839, "c": 5.415}, "sites": [["Cd", "2a", 0, 0.1474, 0], ["Cd", "4b", 0.2449, 0.3259, 0.4961], ["Be", "2a", 0, 0.8228, 0.4931], ["O", "2a", 0, 0.0914, 0.5959], ["O", "2a", 0, 0.818, 0.1909], ["O", "4b", 0.2081, 0.6884, 0.5922]], "relaxed_in": "r²SCAN", "starting_structure": "a calculated one from the Alexandria database"}, "values": {"largest_r_pm_per_V": 3.95, "largest_n3r_pm_per_V": 43.5, "largest_n3r_over_the_permittivity_along_the_field_pm_per_V": 4.03, "of_the_largest_r": {"light_polarised": "along c", "field": "along c", "electrons_part_pm_per_V": 4.07, "ions_part_pm_per_V": -0.12, "clamped_permittivity_along_the_field": 10.8, "vibrations_that_give_most": [{"frequency_cm-1": 293, "part_pm_per_V": -0.94, "kinetic_energy": "71% on O and 20% on Cd"}, {"frequency_cm-1": 693, "part_pm_per_V": 0.8, "kinetic_energy": "77% on Be and 23% on O"}, {"frequency_cm-1": 149, "part_pm_per_V": -0.46, "kinetic_energy": "95% on Cd"}]}, "r_pm_per_V": {"r33": -3.95, "r13": 3.64, "r51": 3.26, "r42": 2.95, "r23": 2.77}, "electrons_parts_pm_per_V": {"r33": -4.07, "r13": 2.96, "r51": 2.97, "r42": 2.36, "r23": 2.37}, "ions_parts_pm_per_V": {"r33": 0.12, "r13": 0.68, "r51": 0.29, "r42": 0.6, "r23": 0.4}, "refractive_indices_for_light_polarised": {"along a": 2.226, "along b": 2.218, "along c": 2.224}}, "ground_state": {"method": "r²SCAN", "program": "dft", "energy_above_hull_meV_per_atom": 107, "magnetic_order": "none"}, "notes_on_the_results": {"notes": ["The electrons' response keeps r²SCAN's own gap, which is about 0.9 eV on its k-mesh, though a mesh can miss the band edges. The cell is clamped, as above its acoustic resonances, so the part that a piezoelectric strain adds is left out.", "The product n³r is largest for about the same light and field as r.", "The ratio of n³r to the clamped permittivity along the field is largest for about the same light and field as r."]}, "run_times": {"this_property": ["r²SCAN DFPT Raman tensors and χ⁽²⁾ with their ground state (16 atoms, 80 k-points, 720-point k-mesh for the density and further k-points of its own for the field's response): 31 min on 16 vCPUs (AMD EPYC).", "r²SCAN DFPT Γ-point phonons, permittivity and Born charges with their ground state (16 atoms, 120 k-points, 448-point k-mesh for the density and further k-points of its own for the field's response): 3.1 min on 16 vCPUs (AMD EPYC).", "Together these used 9.0 vCPU-hours."]}}